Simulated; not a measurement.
{"formula": "SrCu2Al9", "space_group": "I4_1/amd", "property": "relaxed structure and formation energy", "method": {"name": "r²SCAN", "program": "dft", "known_error": "On alloys and other crystals with few anions or none in our tests, it missed measured formation enthalpies by 0.05 eV per atom and volumes by 1.5% on average. Its competing phases and elements may have used any of our builds. Put on one zero, their energies agreed within 0.13 meV per atom in nine of ten, but about one magnetic run in fifty ended in another state."}, "notes": ["A learned potential took the relaxation's first steps, and DFT finished it. No distortion of lower symmetry was looked for, except any that an order of spins or orbitals brings, so the crystal may be unstable against one.", "The hull is built from a list of measured and predicted phases of these elements, in the same method. Most of those were relaxed by a learned potential and then loosely by DFT, which in a few left the potential's cell as it was.", "In our tests the cohesive energies of 22 transition metals missed by 0.4 eV per atom on average, and a compound carries its elements' errors in proportion.", "The states at the Fermi level are averaged over about 0.1 eV.", "A label such as Al1 counts that element's sites, in the structure's order.", "The formation energy is relative to fcc Sr (ferromagnetic in r²SCAN, unlike the real metal; the moments lower that metal by about 8 meV per Sr atom), fcc Cu and fcc Al.", "Our list of phases has no other structure of this formula, so none was compared."], "values": {"formation_energy_eV_per_atom": -0.158, "energy_above_hull_meV_per_atom": 58, "cohesive_energy_eV_per_atom": 3.65, "band_gap_eV": 0.0, "states_at_fermi_level_per_eV_per_atom": 0.36, "unenhanced_sommerfeld_coefficient_mJ_per_K2_per_mol_of_atoms": 0.85, "density_g_per_cm3": 3.7, "volume_Å3_per_atom": 17.11, "magnetic_order": "none", "dimensions_of_bonding": 3, "is_polar": false, "nearest_neighbours_Å": {"Cu–Al": 2.59, "Sr–Al": 3.37}, "neighbours": {"Sr": "18 Al (8 at 3.37, 8 at 3.50 and 2 at 3.57 Å) and 4 Cu at 3.79 Å", "Cu": "10 Al (4 at 2.59, 4 at 2.65 and 2 at 2.83 Å) and 2 Sr at 3.79 Å", "Al1": "4 Cu at 2.83 Å, 8 Al at 2.87 Å and 2 Sr at 3.57 Å", "Al2": "2 Cu at 2.59 and 2.65 Å, 8 Al at 2.66 to 2.93 Å and 2 Sr at 3.37 and 3.50 Å"}, "lowest_mixture_of_other_formulas": [{"formula": "SrCu2Al5", "space_group": "Immm", "share_of_atoms": 0.667, "formation_energy_eV_per_atom": -0.324, "structure_is_from": "Alexandria"}, {"formula": "Al", "share_of_atoms": 0.333}], "energy_above_that_mixture_meV_per_atom": 58}, "structure": {"origin_choice": 2, "cell": {"a": 10.731, "c": 7.132}, "sites": [["Sr", "4a", 0, 0.75, 0.125], ["Cu", "8d", 0, 0, 0.5], ["Al", "4b", 0, 0.25, 0.375], ["Al", "32i", 0.1238, 0.0491, 0.1868]], "relaxed_in": "r²SCAN", "before_relaxation": {"source": "a calculated one from the Alexandria database", "space_group": "I4_1/amd", "origin_choice": 2, "cell": {"a": 10.784, "c": 7.257}, "sites": [["Sr", "4a", 0, 0.75, 0.125], ["Cu", "8d", 0, 0, 0.5], ["Al", "4b", 0, 0.25, 0.375], ["Al", "32i", 0.1238, 0.0489, 0.1852]]}}, "notes_on_the_results": {"notes": ["The relaxed crystal is itself among the listed phases, one from Alexandria.", "No moments survive from a start with parallel spins."]}, "run_times": {"relaxation_and_ground_state": ["The learned potential PET-MAD, first guess at the structure, which DFT may not use (24 atoms): 17 s on 4 vCPUs (Intel Xeon).", "r²SCAN single point, 2 runs (24 atoms): 12 s (96 k-points, light settings) and 23 s (32 k-points, spin-polarised) on 4 vCPUs (AMD EPYC).", "r²SCAN single point, 2 runs (24 atoms): 10 s (256 k-points) and 11 s (96 k-points, spin-polarised, light settings) on 16 vCPUs (AMD EPYC).", "r²SCAN relaxation, 2 runs (24 atoms, 5 steps): 11 s (96 k-points) and 24 s (256 k-points) on 16 vCPUs (AMD EPYC).", "r²SCAN single point with band energies (24 atoms, 108 k-points, bands at 72 k-points): 14 s on 16 vCPUs (AMD EPYC).", "Together these used 22 vCPU-minutes."]}}